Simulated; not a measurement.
{"guest": "Ir", "face": "IrAl(110)", "about": "Ir in place of Al, from the face inwards. That bears on whether it gathers at the face of a growing film of IrAl, or is buried in it. The face was cut from the crystal with a = 3.01 Å, with Al and Ir outermost.", "method": "Plane-wave PAW DFT in VASP 6.6.1, with its usual datasets at 450 eV. rev-vdW-DF2 made the structures, from the proposals of the learned potential PET-MAD. RPBE, BEEF-vdW and r²SCAN+rVV10 are single points on those, with all lengths scaled to each one's own lattice. The face is an ideal one, in a small cell with no other defect, and energies are electronic unless they say otherwise. The slab is Al24Ir24, 10.8 Å thick with its lowest 16 atoms held, in a cell of 0.51 nm² by 24.1 Å. Its k-mesh is 3×3 for structures and 5×5 for energies, which are extrapolated from a Gaussian smearing of 0.2 eV, and have a dipole correction. The slab's runs have no spin, and each state was tested for a magnet from one start in rev-vdW-DF2. Against rev-vdW-DF2's, lengths are +0.8% in RPBE, +0.5% in BEEF-vdW, -0.5% in r²SCAN+rVV10. The guest is counted from solid Ir, and the atom that it replaces from solid Al, which needn't be in equilibrium with this compound.", "search": "One Al atom was replaced in each of 3 of its planes. At each site, PET-MAD relaxed 32 starts up to 1.5 Å off the site, and DFT the lowest one or two that stayed within 2.4 Å of it and left the other atoms on theirs. Any structure in which whole planes of the film had slid was set aside, even if lower, since these values are for the unfaulted film. The guest may be lower between the atoms, on top of the face, or where a neighbour has filled the site, none of which is sought here, and nor is any barrier.", "known_errors": ["Our check against measurements, mostly quoted ones, had only lone atoms in pure metals, with no halogen and only two on a lattice site. It added the interstitials' zero-point energies. For the deepest H's energy against the enthalpy of solution in the bulk, in 14 cases (H), rev-vdW-DF2 was off by a mean 0.11 eV (24% of their mean size), and by 21% in the changes between them, which met our mark. The first figure is 42% in RPBE, 52% in BEEF-vdW and 23% in r²SCAN+rVV10. For the face's state against the deepest, beside the enthalpy of segregation, in 15 cases (C, S, Si and H), rev-vdW-DF2 was off by a mean 0.29 eV (23% of their mean size), and by 56% in the changes between them, which missed our mark. The first figure is 25% in RPBE, 25% in BEEF-vdW and 30% in r²SCAN+rVV10. Those on a lattice site were off by 0.70 eV (50%) and 0.75 eV (79%), against measurements that we had marked beforehand as weak.", "In random samples, the differences between a case's states and tops moved by a mean 0.01 eV (1% of their mean size) and at most 0.10 eV, in 174 cases, with two more k-points each way in rev-vdW-DF2. Lone atoms' formation energies then moved by a mean 0.01 eV (1% of their mean size) and at most 0.14 eV, in 171 cases. The Bader charges' grid wasn't tested.", "Our DFT code, a second code with its own datasets, differed on the energies between states and tops by a mean 0.02 eV (1% of their mean size) and at most 0.14 eV, in 122 cases, and in r²SCAN+rVV10 by a mean 0.02 eV (1% of their mean size) and at most 0.15 eV, in 122 cases. It didn't repeat the formation energies.", "On lattice sites, a larger slab moved those differences in rev-vdW-DF2 by a mean 0.11 eV (13% of their mean size) and at most 0.53 eV, in 18 cases, and the formation energies by a mean 0.09 eV (5% of their mean size) and at most 0.59 eV, in 20 cases.", "Between the atoms, a larger slab moved those differences in rev-vdW-DF2 by a mean 0.08 eV (4% of their mean size) and at most 0.37 eV, in 9 cases, and the formation energies by a mean 0.05 eV (4% of their mean size) and at most 0.20 eV, in 9 cases.", "With three times the starts, on the same potential, 1 of 119 states and 1 of 15 tops were new or over 0.05 eV lower."], "sites": [{"site_under_the_outermost_atoms_Å": 0.0, "the_guest_lies": "in the site", "formation_energy_eV": {"rev-vdW-DF2": 3.03, "RPBE": 2.8, "BEEF-vdW": 2.84, "r²SCAN+rVV10": 3.21, "range": "0.41 eV, 14% of their mean size", "signs": "agree"}, "energy_over_that_at_4.4_Å_eV": {"rev-vdW-DF2": -0.98, "RPBE": -1.09, "BEEF-vdW": -1.08, "r²SCAN+rVV10": -1.2, "range": "0.22 eV, 20% of their mean size", "signs": "agree"}, "in_rev-vdW-DF2": {"move_off_the_site_Å": 0.04, "height_over_the_clean_face's_outermost_atoms_Å": -0.04, "nearest_neighbours_Å": {"Ir": [2.66, 2.66, 2.66, 2.66, 2.73, 2.73], "Al": [2.88, 2.88, 3.09, 3.09]}, "bader_charge_e": -0.33, "largest_move_of_a_film_atom_Å": 0.14, "it_and_its_neighbours_Å": "Ir 0.00 0.00 -0.04; Ir 2.49 0.92 -0.25; Ir 0.04 2.65 -0.26; Ir -2.49 -0.92 -0.26; Ir -0.04 -2.65 -0.26; Ir -1.21 0.86 -2.33; Ir 1.21 -0.86 -2.33; Al -2.35 1.66 0.04; Al 2.35 -1.66 0.04; Al 1.24 1.75 -2.26; Al -1.24 -1.75 -2.26"}}, {"site_under_the_outermost_atoms_Å": 2.2, "the_guest_lies": "in the site", "formation_energy_eV": {"rev-vdW-DF2": 3.5, "RPBE": 3.38, "BEEF-vdW": 3.43, "r²SCAN+rVV10": 3.83, "range": "0.45 eV, 13% of their mean size", "signs": "agree"}, "energy_over_that_at_4.4_Å_eV": {"rev-vdW-DF2": -0.51, "RPBE": -0.5, "BEEF-vdW": -0.49, "r²SCAN+rVV10": -0.58, "range": "0.09 eV, 17% of their mean size", "signs": "agree"}, "in_rev-vdW-DF2": {"move_off_the_site_Å": 0.07, "height_over_the_clean_face's_outermost_atoms_Å": -2.18, "nearest_neighbours_Å": {"Ir": [2.57, 2.57, 2.64, 2.64, 2.64, 2.64, 2.73, 2.73], "Al": [2.95, 2.95, 3.03, 3.03, 3.04, 3.04]}, "bader_charge_e": -0.23, "largest_move_of_a_film_atom_Å": 0.13, "it_and_its_neighbours_Å": "Ir 0.00 0.00 -2.18; Ir 1.28 -0.90 -0.14; Ir -1.28 0.91 -0.14; Ir -2.49 -0.87 -2.32; Ir 2.49 0.87 -2.32; Ir 0.00 -2.64 -2.32; Ir 0.00 2.64 -2.32; Ir 1.24 -0.88 -4.45; Ir -1.24 0.88 -4.45; Al 2.41 -1.70 -2.22; Al -2.41 1.70 -2.22; Al -1.22 -1.73 -0.02; Al 1.22 1.73 -0.02; Al 1.22 1.72 -4.36; Al -1.22 -1.72 -4.36"}}, {"site_under_the_outermost_atoms_Å": 4.4, "the_guest_lies": "in the site", "formation_energy_eV": {"rev-vdW-DF2": 4.01, "RPBE": 3.88, "BEEF-vdW": 3.92, "r²SCAN+rVV10": 4.41, "range": "0.53 eV, 13% of their mean size", "signs": "agree"}, "in_rev-vdW-DF2": {"move_off_the_site_Å": 0.04, "height_over_the_clean_face's_outermost_atoms_Å": -4.36, "nearest_neighbours_Å": {"Ir": [2.61, 2.61, 2.65, 2.65, 2.65, 2.65, 2.67, 2.67], "Al": [2.95, 2.95, 3.01, 3.01, 3.02, 3.02]}, "bader_charge_e": -0.28, "largest_move_of_a_film_atom_Å": 0.1, "it_and_its_neighbours_Å": "Ir 0.00 0.00 -4.36; Ir 1.25 -0.88 -2.25; Ir -1.25 0.88 -2.24; Ir -2.49 -0.89 -4.40; Ir 0.01 2.65 -4.40; Ir 2.49 0.89 -4.40; Ir 0.00 -2.65 -4.40; Ir 1.24 -0.88 -6.55; Ir -1.24 0.88 -6.55; Al -2.41 1.71 -4.36; Al 2.41 -1.71 -4.36; Al 1.22 1.73 -2.21; Al -1.22 -1.73 -2.21; Al -1.22 -1.72 -6.51; Al 1.22 1.72 -6.51"}}], "run_times": ["rev-vdW-DF2 single points on a crystal at several volumes in VASP, 3 runs (1 to 2 atoms): 359 to 395 s each on 16 vCPUs (AMD EPYC).", "RPBE single points on a crystal at several volumes in VASP, 3 runs (1 to 2 atoms): 19 to 35 s each on 16 vCPUs (AMD EPYC).", "BEEF-vdW single points on a crystal at several volumes in VASP, 3 runs (1 to 2 atoms): 226 to 438 s each on 16 vCPUs (AMD EPYC, Intel Xeon).", "r²SCAN+rVV10 single points on a crystal at several volumes in VASP, 3 runs (1 to 2 atoms): 80 to 107 s each on 16 vCPUs (AMD EPYC).", "a search with the learned potential PET-MAD, 4 runs (48 atoms): 43 to 51 s each on 16 vCPUs (AMD EPYC).", "rev-vdW-DF2 relaxation of a slab in VASP, with the learned potential PET-MAD choosing the steps, 5 runs (48 atoms): 389 to 588 s each on 16 vCPUs (AMD EPYC, Intel Xeon).", "rev-vdW-DF2 single point on a slab in VASP, with Bader's charges by critic2, 4 runs (48 atoms): 271 to 466 s each on 16 vCPUs (AMD EPYC, Intel Xeon).", "RPBE, BEEF-vdW and r²SCAN+rVV10 single points on a slab in VASP, 4 runs (48 atoms): 1,023 to 2,291 s each on 16 vCPUs (AMD EPYC, Intel Xeon).", "rev-vdW-DF2 test for spin in VASP, 4 runs (48 atoms): 606 to 909 s each on 16 vCPUs (AMD EPYC, Intel Xeon)."]}